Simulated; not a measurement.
{"formula": "Sb2Te3", "space_group": "R-3m", "property": "relaxed structure and ground state", "method": {"name": "LAK", "program": "VASP 6.6.1", "in_general": "The crystal is relaxed with density functional theory in VASP, a plane-wave PAW code, using LAK, a meta-GGA functional, with spin. DFT starts from a learned potential's guess (PET-MAD or PET-OMat) where that lies near the starting structure, and from the starting structure too where the guess goes far. A few collinear magnetic orders are tried wherever a moment survives, and the relaxation keeps the starting symmetry unless such an order lowers it. All this is at 0 K, for perfectly ordered crystals, without zero-point energy, spin–orbit coupling, a Hubbard U or long-range dispersion forces. VASP gives the energies, forces and stresses, and our own optimiser moves the atoms and the cell, with the stress corrected for the finite cutoff.", "caveats": ["Spin–orbit coupling, which is left out, may narrow or close this gap. In our tests on 257 tellurides, pooled over methods from PBE and r²SCAN to hybrids and G₀W₀, it took 0.2 eV off the gap in the median, and up to 0.6."]}, "structure": {"cell": {"a": 4.406, "c": 32.694}, "sites": [["Sb", "6c", 0, 0, 0.3954], ["Te", "3a", 0, 0, 0], ["Te", "6c", 0, 0, 0.2195]], "relaxed_in": "LAK", "starting_structure": "a measured one from the Crystallography Open Database", "before_relaxation": {"space_group": "R-3m", "cell": {"a": 4.264, "c": 30.458}, "sites": [["Sb", "6c", 0, 0, 0.3988], ["Te", "3a", 0, 0, 0], ["Te", "6c", 0, 0, 0.2128]]}}, "values": {"volume_Å3_per_atom": 36.64, "density_g_per_cm3": 5.68, "formation_energy_eV_per_atom": -0.068, "band_gap_eV": 0.52, "least_direct_gap_eV": 0.52, "magnetic_order": "none"}, "measured": ["Measured at 302 K: a = 4.264 Å and c = 30.458 Å (Anderson and Krause, Acta Crystallographica B, 1974; COD 9007590). The relaxed volume is 14.6% larger. In the measured cell, the relaxed fractional coordinates put every atom within 0.21 Å of its measured place."], "notes_on_the_results": {"notes": ["Relaxed Sb₂Te₃: space group R-3m, 5 atoms in the primitive cell, 36.64 Å³ per atom, 5.68 g/cm³", "Neighbours: Sb has 6 Te (3 at 3.06 and 3 at 3.25 Å) [SbTe₆ octahedron, angles 85 to 92°]. Te1 has 6 Sb at 3.25 Å. Te2 has 3 Sb at 3.06 Å.", "The strongest bonds, judged by their lengths, form layers, and the shortest contact between those is Te–Te at 4.29 Å.", "DFT ends in this structure both from the starting structure and from a learned potential's guess.", "Formation energy: −0.068 eV per atom, from rhombohedral Sb (space group R-3m) and trigonal Te (space group P3_121).", "Magnetism: no moments survive from a start with parallel spins.", "Band gap (LAK): 0.52 eV, direct, at Γ. Spin–orbit coupling, which is left out, may narrow or close this gap. In our tests on 257 tellurides, pooled over methods from PBE and r²SCAN to hybrids and G₀W₀, it took 0.2 eV off the gap in the median, and up to 0.6."]}, "run_times": {"this_calculation": ["VASP, LAK single point, 2 runs (5 atoms, 49 k-points, spin-polarised, light settings): 52 to 60 s each on 4 vCPUs (AMD EPYC).", "The learned potential PET-OMat, finite-difference Hessian to precondition DFT's relaxation, 4 runs (5 atoms): 7 to 10 s each on 4 vCPUs (AMD EPYC), summing to 36 s.", "VASP, LAK relaxation, 4 runs (5 atoms): from 2.6 min (32 k-points, 4 steps) to 9.3 min (121 k-points, 6 steps) on 4 vCPUs (AMD EPYC), summing to 22 min.", "VASP, LAK single point with band energies (5 atoms, 121 k-points, bands at 129 k-points): 7.4 min on 4 vCPUs (AMD EPYC).", "Together these used 2.1 vCPU-hours."]}}